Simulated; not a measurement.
{"formula": "TbCoGa", "space_group": "Pnma", "property": "electric field gradients and quadrupole couplings", "method": {"name": "r²SCAN", "program": "our DFT code", "known_error": "In our tests on 74 crystals, none a known magnet or with a U, 83 quadrupole couplings lay typically 10% from the measured ones, but small ones can be far off, and in four salts with nearly degenerate d orbitals Fe's Mössbauer splittings were mostly 1.6 to 3 times too large."}, "notes": ["The gradients are for atoms at rest. Vzz is the tensor's principal value of largest size. A coupling is the size of eQVzz/h, for the isotope's tabulated quadrupole moment Q (Stone, IAEA, INDC(NDS)-0833, 2021).", "The gradients are those of the magnetic state, whose order, uneven filling of the orbitals or slight distortion can give a site a gradient or an asymmetry that the structure's symmetry forbids. Where it makes a site's atoms differ, the largest is given. An NQR line leaves out the hyperfine field of that order, which would split it.", "In our tests on five metals of lanthanides with 4f in the core, each relaxed in both codes, our DFT code's and VASP's gradients at atoms other than the lanthanide and Pt differed by up to a quarter, and small ones and their asymmetries by more.", "Any hyperfine field from the 4f moments of Tb is left out.", "The remaining notes are on the crystal's structure and ground state.", "Tb is calculated as trivalent, with its 4f electrons held in the core, so their moment and levels are left out. Its PAW file is pslibrary's, regenerated with an added f projector that was set by agreement with VASP.", "r²SCAN puts the magnetic metals Cr, Fe and Co too low in energy beside many of their compounds, so one that has been made can seem unstable, most of all where that element is among its competing phases.", "r²SCAN can give a metal moments that are too large, or that the real one lacks, and can choose the wrong order."], "caution": "Some of these results are doubtful; see the notes after them.", "values": {"sites": {"Tb": {"Vzz_1e21_V_per_m2": null}, "Co": {"Vzz_1e21_V_per_m2": 3.99, "asymmetry": 0.08, "isotope": "59Co", "quadrupole_coupling_size_MHz": 40.5, "highest_NQR_line_MHz": 8.67}, "Ga": {"Vzz_1e21_V_per_m2": -6.65, "asymmetry": 0.58, "Vzz_axis": "at 53° to its shortest bond (to Co)", "isotope": "69Ga", "quadrupole_coupling_size_MHz": 27.5, "highest_NQR_line_MHz": 14.5}}}, "structure": {"cell": {"a": 6.738, "b": 4.131, "c": 7.613}, "sites": [["Tb", "4c", 0.025, 0.25, 0.1846], ["Co", "4c", 0.2744, 0.25, 0.8786], ["Ga", "4c", 0.154, 0.25, 0.5612]], "relaxed_in": "r²SCAN", "starting_structure": "a calculated one from the Materials Project"}, "ground_state": {"method": "r²SCAN", "program": "our DFT code", "energy_above_hull_meV_per_atom": 100, "magnetic_order_without_4f_moments": "antiferromagnetic"}, "notes_on_the_results": {"notes": ["In 10²¹ V/m², Vzz comes out as +6.47 (asymmetry 0.85) at Tb. That isn't given as a value, since the 4f electrons are frozen as a round shell, which leaves out their own gradient.", "By Löwdin's projections, Ga's p orbital along the axis of Vzz holds 0.94 electrons, and the two across it 0.77 each on average. These counts move charge from anions to cations, so they compare only between sites with like neighbours, and to about 0.03 electron. In our tests an imbalance of under 0.2 electron followed the gradient poorly.", "At Co, a coarser mesh of k-points may change the gradient by up to a quarter, or by 0.04 × 10²¹ V/m² where it is small.", "Where the asymmetry is near 1, Vzz's sign and axis say little.", "The remaining notes are on the crystal's structure and ground state.", "Another structure of this formula, one from OQMD in space group Pnma too but with its atoms arranged differently, lies 67 meV per atom below the crystal.", "In its magnetic order, a distortion strains the crystal by up to 0.4% and shifts atoms by up to 0.01 Å, which is averaged out in the structure that is given."]}, "run_times": {"this_property": ["Our DFT code, r²SCAN single point with electric field gradients, 2 runs (24 atoms, spin-polarised): 2.1 min (240 k-points) and 3.8 min (448 k-points) on 16 vCPUs (AMD EPYC).", "Our DFT code, r²SCAN single point (24 atoms, 240 k-points, spin-polarised): 1.7 min on 16 vCPUs (AMD EPYC).", "Together these used 2.0 vCPU-hours."]}}